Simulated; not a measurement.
{"formula": "RbNaHg2Br6", "space_group": "R-3", "property": "band gap", "method": {"name": "HSE06, without phonons or spin–orbit coupling, but for the values that name the coupling", "program": "our DFT code", "known_error": "In our tests on 150 semiconductors to which it gave 1 to 4 eV, HSE06 missed the measured gap by 0.3 eV on average, and was up to about 1 eV too narrow in ionic ones."}, "notes": ["The change that spin–orbit coupling makes to the gap is from HSE06 made self-consistent with it.", "In our tests on 16 gaps under 4 eV, HSE06 with the coupling was 0.2 eV narrower than measured on average, and it can be 1 eV narrower in an ionic crystal.", "Coordinates of k are in the reciprocal axes of the conventional cell."], "caution": "The crystal's structure or ground state is in some doubt; see the notes after the results.", "values": {"band_gap_eV": 3.24, "gap_type": "indirect, but nearly direct", "valence_top_at": "zone-boundary point k = (0, 0, 1.5)", "conduction_bottom_at": "Γ", "least_direct_gap_eV": 3.26, "least_direct_gap_at": "Γ", "band_gap_with_spin_orbit_eV": 3.11, "least_direct_gap_with_spin_orbit_eV": 3.12}, "structure": {"cell": {"a": 7.08, "c": 24.668}, "sites": [["Rb", "3a", 0, 0, 0], ["Na", "3b", 0, 0, 0.5], ["Hg", "6c", 0, 0, 0.168], ["Br", "18f", -0.0003, 0.343, 0.4348]], "relaxed_in": "r²SCAN+rVV10", "starting_structure": "a calculated one from the Alexandria database"}, "ground_state": {"method": "r²SCAN+rVV10", "program": "our DFT code", "energy_above_hull_meV_per_atom": 47, "band_gap_eV": 2.56, "band_gap_with_spin_orbit_eV": 2.45, "magnetic_order": "none"}, "repeats": [{"of": "relaxation and ground state", "report": ["VASP relaxed RbNaHg₂Br₆ again in r²SCAN+rVV10, from our DFT code's structure but with its own starting spins, with VASP's own PAW files and energies of the elements. Our DFT code's values are in brackets.", "It has space group R-3, with a = 7.081 Å (7.080 Å), c = 24.699 Å (24.668 Å), and no atom shifted by more than 0.004 Å within the cell.", "Formation energy: −1.057 eV per atom (−1.054).", "Volume: 35.75 Å³ per atom (35.69).", "Gap in HSE06: 3.24 eV (3.24).", "Gap in r²SCAN+rVV10: 2.55 eV (2.56).", "For the gap, VASP ran HSE06 on a coarse k-mesh. Its gap is corrected by the change in our DFT code's from that mesh to the ground state's, which is under 0.01 eV."], "run_times": {"this_calculation": ["The learned potential PET-OMat, finite-difference Hessian to precondition DFT's relaxation, 2 runs (10 atoms): 8 to 10 s each on 4 vCPUs (AMD EPYC).", "Our DFT code, HSE06 single point with band energies (10 atoms, 2×2×2 k-mesh, bands at 2 k-points): 12 s on 16 vCPUs (Intel Xeon)."]}}], "notes_on_the_results": {"notes": ["The remaining notes are on the crystal's structure and ground state.", "The crystal's relaxation moved far from the starting structure."]}, "run_times": {"this_property": ["Our DFT code, HSE06 single point with band energies, 2 runs (10 atoms): 16 s (16 k-points, bands at 1 k-point) and 28 s (25 k-points, bands at 5 k-points) on 16 vCPUs (Intel Xeon).", "Our DFT code, HSE06+SOC single point with band energies (10 atoms, 16 k-points, bands at 1 k-point): 50 s on 16 vCPUs (Intel Xeon).", "Together these used 25 vCPU-minutes."]}}